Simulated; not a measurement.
{"formula": "Sc2GaB2", "space_group": "Cmmm", "property": "plasma frequency and Fermi velocity", "method": {"name": "r²SCAN", "program": "The DFT code and BoltzTraP2 26.3.1", "known_error": "In our tests on 28 metals, its plasma frequencies missed the measured ones by 13% in the median and were mostly too high, most of all in the magnets Fe and FeSn, at 1.7 and 2.6 times the measured."}, "notes": ["BoltzTraP2 interpolated the bands from 1277 irreducible k-points. The sums over the Fermi surface are at 300 K, without spin–orbit coupling. The plasma frequency is Drude's, unscreened. All electrons are taken to have one mean free path λ, which isn't calculated. Correlations that make electrons heavier are left out."], "values": {"plasma_frequency_eV": 4.07, "rms_fermi_velocity_1e5_m_per_s": 5.61, "resistivity_times_mean_free_path_1e-16_ohm_m2": 17.7, "lowest_plasma_frequency_eV": 3.34, "highest_plasma_frequency_eV": 5.07, "resistivity_times_mean_free_path_along_best_axis_1e-16_ohm_m2": 11.8, "resistivity_times_mean_free_path_along_worst_axis_1e-16_ohm_m2": 25.0}, "structure": {"cell": {"a": 3.161, "b": 11.664, "c": 3.604}, "sites": [["Sc", "4i", 0, 0.1379, 0], ["Ga", "2c", 0.5, 0, 0.5], ["B", "4j", 0, 0.2834, 0.5]], "relaxed_in": "r²SCAN", "starting_structure": "a calculated one from the Open Quantum Materials Database"}, "ground_state": {"method": "r²SCAN", "program": "dft", "energy_above_hull_meV_per_atom": 85, "magnetic_order": "none"}, "notes_on_the_results": {"notes": ["The plasma frequency is 5.07 eV along a, 3.59 along b and 3.34 along c, with a root mean square of 4.07. On their own k-mesh, these sums have 0.27 states per eV and atom at the Fermi level.", "The resistivity times λ is 11.8 × 10⁻¹⁶ Ω m² along a, 22.3 along c and 25.0 along b, with a harmonic mean of 17.7."]}, "run_times": {"this_property": ["r²SCAN single point with band energies, 4 runs (5 atoms, 756 k-points): from 9 s (bands at 190 k-points) to 14 s (bands at 528 k-points) on 4 vCPUs (AMD EPYC), summing to 44 s.", "r²SCAN single point with band energies (5 atoms, 756 k-points, bands at 1,277 k-points): 7 s on 16 vCPUs (AMD EPYC).", "BoltzTraP2, band interpolation and Boltzmann transport, 3 runs (5 atoms, 4 bands): from 7 s (190 irreducible k-points) to 12 s (1,277 irreducible k-points) on 4 vCPUs (Intel Xeon), summing to 27 s.", "Together these used 6.6 vCPU-minutes."]}}